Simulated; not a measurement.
{"formula": "SrLaAuTe3", "space_group": "Cmcm", "property": "effective masses", "method": {"name": "r²SCAN+rVV10 without spin–orbit coupling or phonons, as the bare bands' conductivity masses, averaged over each edge's carriers at 300 K", "program": "The DFT code and BoltzTraP2 26.3.1", "known_error": "In our tests against HSE06 with spin–orbit coupling, r²SCAN's mean masses were 8% off for the electrons of 12 semiconductors and 13% off for the holes of nine, which were mostly too light."}, "notes": ["A carrier's mass is the harmonic mean over directions.", "The distance to the next band is the least at one k-point, among the states within 0.1 eV of the edge.", "Spin–orbit coupling on its heavy atoms can change the masses markedly.", "Coordinates of k are in the reciprocal axes of the conventional cell.", "The remaining notes are on the crystal's structure and ground state.", "Without spin–orbit coupling, a narrow gap in r²SCAN+rVV10 of a compound of Sb, Te, Hg or Tl can be too wide as well as too narrow.", "With spin–orbit coupling a gap in r²SCAN+rVV10 is usually too narrow, so it needn't be nearer the real one than the gap without."], "structure": {"cell": {"a": 4.455, "b": 14.752, "c": 11.721}, "sites": [["Sr", "4c", 0, 0.2403, 0.25], ["La", "4a", 0, 0, 0], ["Au", "4c", 0, 0.5307, 0.25], ["Te", "4c", 0, 0.9113, 0.25], ["Te", "8f", 0, 0.3514, 0.5661]], "relaxed_in": "r²SCAN+rVV10", "starting_structure": "a calculated one from the Alexandria database"}, "values": {"electron_mass_mₑ": 0.73, "electron_masses_by_direction_mₑ": {"along a": 0.43, "along b": 1.0, "along c": 1.2}, "electron_density_of_states_mass_mₑ": 1.1, "effective_density_of_conduction_states_at_300_K_per_cm3": 2.7e+19, "conduction_bottom_at": "near k = (0, 0.78, 0.06)", "distance_to_the_next_conduction_band_eV": 0.0, "hole_mass_mₑ": 0.62, "hole_masses_by_direction_mₑ": {"along a": 0.35, "along c": 0.79, "along b": 1.3}, "hole_density_of_states_mass_mₑ": 0.76, "effective_density_of_valence_states_at_300_K_per_cm3": 1.7e+19, "valence_top_at": "Γ", "distance_to_the_next_valence_band_eV": 0.0}, "ground_state": {"method": "r²SCAN+rVV10", "program": "dft", "energy_above_hull_meV_per_atom": 45, "magnetic_order": "none"}, "run_times": {"this_property": ["r²SCAN+rVV10 single point with band energies, 6 runs (12 atoms, 24 k-points): from 9 s (bands at 40 k-points) to 35 s (bands at 320 k-points) on 16 vCPUs (AMD EPYC), summing to 2.3 min.", "r²SCAN+rVV10 single point with band energies (12 atoms, 24 k-points, bands at 1 k-point): 13 s on 4 vCPUs (AMD EPYC).", "BoltzTraP2, band interpolation and Boltzmann transport (12 atoms, 7 bands, 492 irreducible k-points): 11 s on 4 vCPUs (Intel Xeon).", "Together these used 38 vCPU-minutes."]}}